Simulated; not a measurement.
{"formula": "NaCaInBr4", "space_group": "Imma", "property": "effective masses", "method": {"name": "r²SCAN+rVV10 without spin–orbit coupling or phonons, as the bare bands' conductivity masses, averaged over each edge's carriers at 300 K", "program": "The DFT code and BoltzTraP2 26.3.1", "known_error": "In our tests against HSE06 with spin–orbit coupling, r²SCAN's mean masses were 8% off for the electrons of 12 semiconductors and 13% off for the holes of nine, which were mostly too light."}, "notes": ["A carrier's mass is the harmonic mean over directions.", "The distance to the next band is the least at one k-point, among the states within 0.1 eV of the edge.", "Spin–orbit coupling on its heavy atoms can change the masses markedly.", "Spin–orbit coupling splits a degenerate valence top, and can make the holes' density-of-states mass lighter.", "Coordinates of k are in the reciprocal axes of the conventional cell.", "The remaining notes are on the crystal's structure and ground state.", "The gap of a halide in r²SCAN+rVV10 is typically 25 to 35% too narrow, by our tests."], "structure": {"cell": {"a": 8.614, "b": 10.147, "c": 10.676}, "sites": [["Na", "4a", 0, 0, 0], ["Ca", "4c", 0.25, 0.25, 0.25], ["In", "4e", 0, 0.25, 0.6916], ["Br", "8h", 0, 0.0602, 0.2666], ["Br", "8i", 0.2151, 0.25, 0.9832]], "relaxed_in": "r²SCAN+rVV10", "starting_structure": "a calculated one from the Alexandria database"}, "values": {"electron_mass_mₑ": 1.4, "electron_masses_by_direction_mₑ": {"along c": 0.92, "along a": 1.4, "along b": 2.5}, "electron_density_of_states_mass_mₑ": 2.0, "effective_density_of_conduction_states_at_300_K_per_cm3": 7e+19, "conduction_bottom_at": "near k = (0.11, 0, 0)", "distance_to_the_next_conduction_band_eV": 0.12, "hole_mass_mₑ": 1.4, "hole_masses_by_direction_mₑ": {"along b": 0.81, "along a": 1.3, "along c": 7.6}, "hole_density_of_states_mass_mₑ": 4.3, "effective_density_of_valence_states_at_300_K_per_cm3": 2.2e+20, "valence_top_at": "zone-boundary point k = (0.5, 0.5, 0.5)", "distance_to_the_next_valence_band_eV": 0.0}, "ground_state": {"method": "r²SCAN+rVV10", "program": "dft", "energy_above_hull_meV_per_atom": 58, "magnetic_order": "none"}, "notes_on_the_results": {"notes": ["Two bands meet at the valence top, to within 5 meV."]}, "run_times": {"this_property": ["r²SCAN+rVV10 single point with band energies, 6 runs (14 atoms, 3×3×3 k-mesh): from 8 s (bands at 27 k-points) to 46 s (bands at 257 k-points) on 16 vCPUs (Intel Xeon), summing to 2.4 min.", "r²SCAN+rVV10 single point with band energies (14 atoms, 3×3×3 k-mesh, bands at 2 k-points): 15 s on 4 vCPUs (Intel Xeon).", "BoltzTraP2, band interpolation and Boltzmann transport (14 atoms, 6 bands, 489 irreducible k-points): 9 s on 4 vCPUs (Intel Xeon).", "Together these used 39 vCPU-minutes."]}}